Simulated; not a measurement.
{"formula": "Cs3(SeO4)F", "space_group": "I4/mcm", "property": "refractive index and optical absorption", "method": {"name": "r²SCAN by independent particles, moved to HSE06's gap, without excitons, local fields, phonons or spin–orbit coupling", "program": "dft", "known_error": "In our tests on 54 crystals with direct gaps over 1.2 eV, it missed the refractive index measured below the gap by 3% on average, while Abbe numbers were about a quarter too high, and absorption near the edge was often only half the measured."}, "notes": ["The onsets share the error of HSE06's gap. In our tests on 19 crystals other than halides to which it gave over 6 eV, HSE06 missed the measured gap, mostly an edge of absorption, by 0.65 eV on average, and was usually too narrow.", "The remaining notes are on the crystal's structure and ground state.", "The gap in r²SCAN is typically 20 to 30% too narrow, by our tests."], "structure": {"cell": {"a": 8.116, "c": 12.264}, "sites": [["Cs", "4a", 0, 0, 0.25], ["Cs", "8h", 0.1912, 0.6912, 0], ["Se", "4b", 0, 0.5, 0.25], ["O", "16l", 0.1169, 0.6169, 0.3285], ["F", "4c", 0, 0, 0]], "relaxed_in": "r²SCAN", "starting_structure": "a guess, made by putting other elements into another crystal's structure, and relaxing or resizing it with learned potentials"}, "values": {"refractive_index_at_long_wavelengths": 1.62, "electronic_permittivity": 2.63, "refractive_index_at_589_nm": 1.64, "refractive_index_at_589_nm_by_polarisation": {"across c": 1.63, "along c": 1.64}, "birefringence_at_long_wavelengths": 0.006, "birefringence_at_589_nm": 0.006, "abbe_number": 61, "onset_of_direct_absorption_at_1_per_μm_eV": 7.05, "onset_above_band_gap_eV": 0.83, "onset_of_direct_absorption_at_10_per_μm_eV": 7.55, "direct_absorption_at_589_nm_per_μm": 0, "efficiency_of_an_ideal_solar_cell_0.5_μm_thick_by_direct_absorption_percent": 0.0}, "ground_state": {"method": "r²SCAN", "program": "dft", "energy_above_hull_meV_per_atom": 0, "magnetic_order": "none"}, "notes_on_the_results": {"notes": ["Every transition is moved up by 1.17 eV, which makes the least direct gap 6.23 eV, as in HSE06. That is also its band gap.", "The transition across r²SCAN's least direct gap, at Γ, is weak: its Kane energy 2|p|²/m is 0.02 eV, as a mean over polarisations (0.03 across c and 0.00 along c). That is summed over the 2 transitions within about 0.03 eV of the lowest. The first transition at that point whose mean Kane energy is 1 eV or more lies 0.85 eV higher.", "Direct absorption that is under 1 per μm, but can still matter in a thick piece, begins at the least direct gap of 6.23 eV.", "The polarisations' onsets lie close together: their spread, from where one reaches 1 per μm to where all do, is 0.03 eV.", "Up to 13 eV, the mean ε₂, smoothed by 0.1 eV, has peaks of 3.6 at 8.2 eV, 1.9 at 9.1 eV, 1.9 at 10.2 eV and 2.5 at 11.5 eV."]}, "run_times": {"this_property": ["HSE06 single point with band energies (18 atoms, 16 k-points, bands at 3 k-points): 18 s on 16 vCPUs (AMD EPYC).", "r²SCAN single point with independent-particle optics (18 atoms, 75 k-points, 150 bands, k·p interpolation between the k-points): 1.9 min on 4 vCPUs (Intel Xeon).", "r²SCAN single point with independent-particle optics (18 atoms, 75 k-points, 1 k-point for the optics, 44 empty bands): 37 s on 4 vCPUs (Intel Xeon).", "Together these used 15 vCPU-minutes."]}}